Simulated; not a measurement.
{"subject": "Diffusion of one Na adatom on bare ZrN(100)", "series": ["Adatoms on bare ZrN(100), in which the adatom changes", "Na adatoms on bare faces of compounds and semiconductors, in which the substrate changes"], "substrate": "The cell has Zr₃₆N₃₆ and one adatom, in 9.71 × 9.71 Å at 90°, and is 22.4 Å high. The slab was cut from the bulk crystal, with 4 atomic layers. The lowest 2 are held at the bulk's places. Its lattice constants are r²SCAN+rVV10's. The clean slab was relaxed in each semilocal method, also from one random shake, which found nothing lower by over 0.02 eV.", "method": {"r²SCAN+rVV10": "Plane-wave PAW in the DFT code, with a cutoff of 510 eV (the middle of a smooth one), 3 × 3 k-points centred on Γ, Gaussian smearing of 0.15 eV extrapolated to zero, and a dipole correction. Sites and saddles were run without spin, unless a test of each found a lower magnetic state. Each site and saddle is converged to 0.03 eV/Å on DFT's own forces, and each saddle's DFT curvature along its path is negative or nearly zero, unless a doubt says otherwise. Forces had an SCF tolerance of 1e-6 eV an atom, which is looser than the default. Each energy had the default, and the program's search for lower electronic states.", "rev-vdW-DF2": "Converged in the same way in the same cell, with a cutoff of 510 eV. Its points began at r²SCAN+rVV10's, and it had no search of its own for other sites or paths.", "RPBE": "Converged in the same way in the same cell, with a cutoff of 510 eV. Its points began at r²SCAN+rVV10's, and it had no search of its own for other sites or paths.", "search": "The learned potential PET-MAD-S v1.6.0, corrected to this case's 14 r²SCAN+rVV10 points, proposed the structures. From 6 unlike places it found 2 sites and traced 2 paths between sites. Exchange with the surface's atoms isn't covered. Every energy here is DFT's, but which sites a saddle joins, and the stability of each point in other directions, rest on that corrected potential.", "left_out": "The energies have no zero-point or thermal part, and no spin–orbit coupling. The cell is neutral, and the surface has no defects but those named."}, "known_errors": ["Against 87 measured barriers on flat faces, mostly of metals, r²SCAN+rVV10's median error is 26% (0.08 eV), more often too high than too low, which misses our mark of 20%. Between cases that share an adatom or a substrate and differ by over 0.1 eV, it has the right order in 169 of 186 pairs, with a mean error of 47% of the mean difference. The measurements have errors too, and those of different laboratories sometimes differ severalfold. Only 9 of them aren't on metals (Ge(001), Si(001), TiO2(110), graphene), and there the median error is 31% (0.09 eV), or 26% in PBEsol.", "Against 26 measured adsorption energies of metal atoms, nearly all on metals, r²SCAN+rVV10's median error is 26% (0.53 eV; always guessing the measured median gives 15%), and it binds too strongly in 21. That misses our mark of 10%.", "A harder search from other starts, begun on another potential, was made for 19 random cases of this sort (4 slower ones, on the less symmetric faces above all, had not ended, and may do worse). It changed 1 of 18 barriers by over 0.03 eV (+0.12 eV), and 3 more had a value in only one of the searches. Rearranged structures are only met by chance, and it met one over 0.1 eV below the usual search's lowest in 4 of those cases. In one its lowest site was 0.1 eV (3%) lower.", "Thicker or wider slabs of this sort weren't tried with an adatom."], "meanings": "An adsorption energy is from the clean slab and the free atom, and is negative where the atom binds. A barrier for hopping is the highest saddle on the lowest route that was found from the adatom's lowest site to a copy of it, less that site's energy. A structure counts as rearranged, and not as a site, if an atom of the slab has left its place, or if the adatom lies over 2 Å below where it would touch the slab from above (by covalent radii).", "doubts": ["Some of these results are doubtful; see the notes after them."], "energies_eV": {"barrier for hopping, in the easiest direction": {"r²SCAN+rVV10": 0.091, "rev-vdW-DF2": 0.078, "RPBE": 0.032}, "adsorption energy": {"r²SCAN+rVV10": -0.905, "rev-vdW-DF2": -0.852, "RPBE": -0.605}}, "agreement_between_methods": ["The barrier for hopping spans 0.059 eV among these 3 methods, or 88% of their mean size.", "The adsorption energy spans 0.300 eV among these 3 methods, or 38% of their mean size.", "They agree on the sign of each energy that more than one of them gives."], "rates_per_second": {"about": "At 25, 100, 250 and 400 °C, for crossing one copy of that saddle from the site that its barrier counts from, by transition-state theory with no tunnelling or recrossing. Every method takes r²SCAN+rVV10's prefactors, which treat the adatom alone, on a held slab, as a quantum harmonic oscillator. The prefactors haven't been checked against measurements, and an error of 0.1 eV in a barrier changes a rate 49-fold at 25 °C and 5.6-fold at 400 °C.", "hopping, in the easiest direction": {"prefactor": "3.2e12, 3.1e12, 3.1e12, 3.1e12 (from vibrations of 2.0, 2.3 and 3.3 THz at the site, and 1.7 and 2.9 THz across the saddle)", "note": "The barrier is under 3 kT from 25 °C in RPBE, and from 100 °C in r²SCAN+rVV10 and rev-vdW-DF2. The motion is then no longer by separate hops, and the rate is only a scale.", "r²SCAN+rVV10": "9.1e10, 1.9e11, 4.2e11, 6.5e11", "rev-vdW-DF2": "1.5e11, 2.8e11, 5.6e11, 8.2e11", "RPBE": "9.1e11, 1.2e12, 1.5e12, 1.8e12", "fastest_over_slowest": "9.9, 6.3, 3.7, 2.8"}}, "routes_in_r²SCAN+rVV10": {"barrier for hopping, in the easiest direction": "Routes of this height span the whole plane. On the corrected potential one of them has 1 move, of 3.2 Å, and advances by (-3.2, 0.0) Å."}, "sites_and_saddles_in_r²SCAN+rVV10": {"lowest site": {"nearest_neighbours_A": "1 N at 2.69, 4 Zr at 3.59", "height_over_the_clean_slab's_outermost_atom_A": 2.66, "most_displaced_atom_of_the_slab": "Zr, by 0.05 Å", "adatom's_Bader_charge_e": 0.41, "adatom's_Hirshfeld_moment_muB": 0.0, "change_in_the_work_function_eV": 0.55, "atoms_around_the_adatom_A": "Na 0.00 0.00 0.00; N 0.00 0.00 -2.69; Zr -1.62 1.62 -2.76; Zr -1.62 -1.62 -2.76; Zr 1.62 1.62 -2.76; Zr 1.62 -1.62 -2.76"}, "saddle of the hop": {"energy_over_the_lowest_site_eV": 0.091, "nearest_neighbours_A": "1 N at 3.57, 1 N at 3.58, 2 Zr at 3.58", "height_over_the_clean_slab's_outermost_atom_A": 3.12, "most_displaced_atom_of_the_slab": "Zr, by 0.07 Å", "adatom's_Bader_charge_e": 0.31, "adatom's_Hirshfeld_moment_muB": 0.0, "change_in_the_work_function_eV": 0.34, "adatom's_rough_share_of_the_motion_along_the_path": 0.99, "atoms_around_the_adatom_A": "Na 0.00 0.00 0.00; N -1.63 0.00 -3.18; N 1.64 0.00 -3.18; Zr 0.00 1.62 -3.19; Zr 0.00 -1.62 -3.19; N -1.62 3.24 -3.14; N -1.62 -3.24 -3.14; N 1.63 3.24 -3.14; N 1.63 -3.24 -3.14"}}, "clean_surface": {"work_function_eV": {"r²SCAN+rVV10": 2.27, "rev-vdW-DF2": 2.72, "RPBE": 2.16}, "top_layer's_d_band_centre_from_the_Fermi_level_eV": {"r²SCAN+rVV10": {"Zr": 1.39}}}, "free_atom": {"moment_muB": {"r²SCAN+rVV10": 1.0, "rev-vdW-DF2": 1.0, "RPBE": 1.0}}, "notes_on_the_results": {"doubts": ["For the lowest site, saddle of the hop and clean slab, the program warned in r²SCAN+rVV10 that some electron density remains in the middle of the vacuum.", "For the lowest site, saddle of the hop and clean slab, the program warned in rev-vdW-DF2 that some electron density remains in the middle of the vacuum.", "For the lowest site, saddle of the hop and clean slab, the program warned in RPBE that some electron density remains in the middle of the vacuum."]}, "run_times": ["r²SCAN+rVV10 relaxation of a clean slab (72 atoms): 314 s on 16 vCPUs (AMD EPYC).", "search for sites and paths on the learned potential PET-MAD-S v1.6.0 (73 atoms): 66 s on 8 vCPUs (AMD EPYC).", "r²SCAN+rVV10 single points that steer the search in the DFT code, 3 runs (73 atoms): 15 to 18 s each on one H100.", "search for sites and paths on the learned potential PET-MAD-S v1.6.0, corrected to the DFT points so far, 3 runs (73 atoms): 69 to 175 s each on 8 vCPUs (AMD EPYC, Intel Xeon).", "r²SCAN+rVV10 points that settle a minimum, and its search for lower states, in the DFT code (73 atoms): 115 s on one H100.", "r²SCAN+rVV10 points that settle a saddle, and its search for lower states, in the DFT code (73 atoms): 111 s on one H100.", "r²SCAN+rVV10 single point of a clean slab, with the search for lower states, in the DFT code (72 atoms): 300 s on 16 vCPUs (AMD EPYC).", "r²SCAN+rVV10 states of a free atom in the DFT code (1 atoms): 128 s on 8 vCPUs (Intel Xeon).", "r²SCAN+rVV10 single points for the adatom's vibrations in the DFT code, 2 runs (73 atoms): 33 to 36 s each on one H100.", "rev-vdW-DF2 relaxation of a clean slab, 2 runs (72 atoms): 18 to 188 s each on 16 vCPUs (AMD EPYC).", "rev-vdW-DF2 single point of a clean slab, with the search for lower states, in the DFT code (72 atoms): 168 s on 16 vCPUs (AMD EPYC).", "rev-vdW-DF2 states of a free atom in the DFT code (1 atoms): 24 s on 8 vCPUs (AMD EPYC).", "rev-vdW-DF2 points that settle a minimum, and its search for lower states, in the DFT code (73 atoms): 47 s on one H100.", "rev-vdW-DF2 points that settle a saddle, and its search for lower states, in the DFT code (73 atoms): 39 s on one H100.", "RPBE relaxation of a clean slab, 2 runs (72 atoms): 15 to 161 s each on 16 vCPUs (AMD EPYC).", "RPBE single point of a clean slab, with the search for lower states, in the DFT code (72 atoms): 232 s on 16 vCPUs (AMD EPYC).", "RPBE states of a free atom in the DFT code (1 atoms): 34 s on 8 vCPUs (Intel Xeon).", "RPBE points that settle a minimum, and its search for lower states, in the DFT code (73 atoms): 38 s on one H100.", "RPBE points that settle a saddle, and its search for lower states, in the DFT code (73 atoms): 34 s on one H100."]}